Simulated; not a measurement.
{"series": "dissociative adsorption, as the face changes (reaction: AlCl₃(g) → AlCl₂* + Cl*; crystal: AlN; cover of the other sites: none)", "what_changes": "the face", "about": "These values are gathered from the members' own records, and the series may have further members that aren't given here. A pair of members is compared in the methods that have both. The methods disagree on it if two put it in opposite orders, each by more than any stated margin, and it's otherwise too close to tell if one is within that margin. Signs are counted likewise. A percentage is null where the mean size is within the margin. Agreement between methods doesn't show that they're right.", "quantities": [{"quantity": "the barrier from the lowest earlier minimum on the surface to the saddle, in eV", "methods_and_checks": ["Plane-wave PAW DFT on slabs in the DFT code, with no zero-point terms. A learned potential proposed the structures, r²SCAN+rVV10 converged them, and any other method is a single point on those. This sort of step missed our check against measurements. Against 3 measured activation energies of hydrides' and HCl's sticking on Si(001) and Ge(001), with zero-point terms added and the lowest of our mechanisms for each, r²SCAN+rVV10 was off by 0.33 eV on average (98% of their mean size), and too low in each. On the same structures the error was 0.26 eV (77%) in HSE06-D3(BJ), 0.21 eV (62%) in rev-vdW-DF2, 0.19 eV (57%) in RPBE. An apparent activation energy of sticking is only a rough measure of the saddle's energy from the gas. RPBE has no dispersion term, so can put a state that dispersion binds, as it does a large adsorbed molecule, far too high. The methods' agreement is therefore also counted without it."], "members": [{"member": "(0001)-2×2 with metal adatoms, at an adatom and the nearest rest atom (bare Al and bare Al)", "note": "Its own record lists a doubt. Its saddle is very loose, or another motion's.", "r²SCAN+rVV10": 0.75, "HSE06-D3(BJ)": 0.81, "rev-vdW-DF2": 0.63, "RPBE": 0.56}, {"member": "(10-10), at two bonded surface atoms (bare Al and bare N)", "r²SCAN+rVV10": 0.24, "HSE06-D3(BJ)": 0.26, "rev-vdW-DF2": 0.24, "RPBE": 0.09, "ωB97M-V": 0.27}], "agreement": {"margin": 0.03, "all methods but RPBE": {"on_each_member's_sign": {"agree": 2, "disagree": 0}, "on_each_pair's_order": {"agree": 1, "disagree": 0}}, "all methods": {"on_each_member's_sign": {"agree": 2, "disagree": 0}, "on_each_pair's_order": {"agree": 1, "disagree": 0}}, "HSE06-D3(BJ) against r²SCAN+rVV10": {"on_each_member's_sign": {"agree": 2, "disagree": 0}, "on_each_pair's_order": {"agree": 1, "disagree": 0}, "mean_difference": 0.04, "mean_absolute_difference_as_percent_of_the_mean_size": 8.1, "mean_absolute_difference_in_changes_between_members_as_percent_of_their_mean_size": 7.8}, "rev-vdW-DF2 against r²SCAN+rVV10": {"on_each_member's_sign": {"agree": 2, "disagree": 0}, "on_each_pair's_order": {"agree": 1, "disagree": 0}, "mean_difference": -0.06, "mean_absolute_difference_as_percent_of_the_mean_size": 12.1, "mean_absolute_difference_in_changes_between_members_as_percent_of_their_mean_size": 23.5}, "RPBE against r²SCAN+rVV10": {"on_each_member's_sign": {"agree": 2, "disagree": 0}, "on_each_pair's_order": {"agree": 1, "disagree": 0}, "mean_difference": -0.17, "mean_absolute_difference_as_percent_of_the_mean_size": 34.3, "mean_absolute_difference_in_changes_between_members_as_percent_of_their_mean_size": 7.8}}}, {"quantity": "the largest rise on the whole way from the reactants to the products, any desorption included, in eV", "methods_and_checks": ["Plane-wave PAW DFT on slabs in the DFT code, with no zero-point terms. A learned potential proposed the structures, r²SCAN+rVV10 converged them, and any other method is a single point on those. This sort of step missed our check against measurements. Against 3 measured activation energies of hydrides' and HCl's sticking on Si(001) and Ge(001), with zero-point terms added and the lowest of our mechanisms for each, r²SCAN+rVV10 was off by 0.33 eV on average (98% of their mean size), and too low in each. On the same structures the error was 0.26 eV (77%) in HSE06-D3(BJ), 0.21 eV (62%) in rev-vdW-DF2, 0.19 eV (57%) in RPBE. An apparent activation energy of sticking is only a rough measure of the saddle's energy from the gas. RPBE has no dispersion term, so can put a state that dispersion binds, as it does a large adsorbed molecule, far too high. The methods' agreement is therefore also counted without it."], "members": [{"member": "(0001)-2×2 with metal adatoms, at an adatom and the nearest rest atom (bare Al and bare Al)", "note": "Its own record lists a doubt. Its saddle is very loose, or another motion's.", "r²SCAN+rVV10": 0.75, "HSE06-D3(BJ)": 0.81, "rev-vdW-DF2": 0.63, "RPBE": 0.56}, {"member": "(10-10), at two bonded surface atoms (bare Al and bare N)", "r²SCAN+rVV10": 0.24, "HSE06-D3(BJ)": 0.26, "rev-vdW-DF2": 0.24, "RPBE": 0.09, "ωB97M-V": 0.27}], "agreement": {"margin": 0.03, "all methods but RPBE": {"on_each_member's_sign": {"agree": 2, "disagree": 0}, "on_each_pair's_order": {"agree": 1, "disagree": 0}}, "all methods": {"on_each_member's_sign": {"agree": 2, "disagree": 0}, "on_each_pair's_order": {"agree": 1, "disagree": 0}}, "HSE06-D3(BJ) against r²SCAN+rVV10": {"on_each_member's_sign": {"agree": 2, "disagree": 0}, "on_each_pair's_order": {"agree": 1, "disagree": 0}, "mean_difference": 0.04, "mean_absolute_difference_as_percent_of_the_mean_size": 8.1, "mean_absolute_difference_in_changes_between_members_as_percent_of_their_mean_size": 7.8}, "rev-vdW-DF2 against r²SCAN+rVV10": {"on_each_member's_sign": {"agree": 2, "disagree": 0}, "on_each_pair's_order": {"agree": 1, "disagree": 0}, "mean_difference": -0.06, "mean_absolute_difference_as_percent_of_the_mean_size": 12.1, "mean_absolute_difference_in_changes_between_members_as_percent_of_their_mean_size": 23.5}, "RPBE against r²SCAN+rVV10": {"on_each_member's_sign": {"agree": 2, "disagree": 0}, "on_each_pair's_order": {"agree": 1, "disagree": 0}, "mean_difference": -0.17, "mean_absolute_difference_as_percent_of_the_mean_size": 34.3, "mean_absolute_difference_in_changes_between_members_as_percent_of_their_mean_size": 7.8}}}, {"quantity": "the saddle's energy from the gas, in eV", "methods_and_checks": ["Plane-wave PAW DFT on slabs in the DFT code, with no zero-point terms. A learned potential proposed the structures, r²SCAN+rVV10 converged them, and any other method is a single point on those. This sort of step missed our check against measurements. Against 3 measured activation energies of hydrides' and HCl's sticking on Si(001) and Ge(001), with zero-point terms added and the lowest of our mechanisms for each, r²SCAN+rVV10 was off by 0.33 eV on average (98% of their mean size), and too low in each. On the same structures the error was 0.26 eV (77%) in HSE06-D3(BJ), 0.21 eV (62%) in rev-vdW-DF2, 0.19 eV (57%) in RPBE. An apparent activation energy of sticking is only a rough measure of the saddle's energy from the gas. RPBE has no dispersion term, so can put a state that dispersion binds, as it does a large adsorbed molecule, far too high. The methods' agreement is therefore also counted without it."], "members": [{"member": "(0001)-2×2 with metal adatoms, at an adatom and the nearest rest atom (bare Al and bare Al)", "note": "Its own record lists a doubt. Its saddle is very loose, or another motion's.", "r²SCAN+rVV10": -2.5, "HSE06-D3(BJ)": -2.89, "rev-vdW-DF2": -2.46, "RPBE": -1.66}, {"member": "(10-10), at two bonded surface atoms (bare Al and bare N)", "r²SCAN+rVV10": -4.03, "HSE06-D3(BJ)": -4.39, "rev-vdW-DF2": -3.73, "RPBE": -2.77, "ωB97M-V": -4.13}], "agreement": {"margin": 0.03, "all methods but RPBE": {"on_each_member's_sign": {"agree": 2, "disagree": 0}, "on_each_pair's_order": {"agree": 1, "disagree": 0}}, "all methods": {"on_each_member's_sign": {"agree": 2, "disagree": 0}, "on_each_pair's_order": {"agree": 1, "disagree": 0}}, "HSE06-D3(BJ) against r²SCAN+rVV10": {"on_each_member's_sign": {"agree": 2, "disagree": 0}, "on_each_pair's_order": {"agree": 1, "disagree": 0}, "mean_difference": -0.375, "mean_absolute_difference_as_percent_of_the_mean_size": 11.5, "mean_absolute_difference_in_changes_between_members_as_percent_of_their_mean_size": 2.0}, "rev-vdW-DF2 against r²SCAN+rVV10": {"on_each_member's_sign": {"agree": 2, "disagree": 0}, "on_each_pair's_order": {"agree": 1, "disagree": 0}, "mean_difference": 0.17, "mean_absolute_difference_as_percent_of_the_mean_size": 5.2, "mean_absolute_difference_in_changes_between_members_as_percent_of_their_mean_size": 17.0}, "RPBE against r²SCAN+rVV10": {"on_each_member's_sign": {"agree": 2, "disagree": 0}, "on_each_pair's_order": {"agree": 1, "disagree": 0}, "mean_difference": 1.05, "mean_absolute_difference_as_percent_of_the_mean_size": 32.2, "mean_absolute_difference_in_changes_between_members_as_percent_of_their_mean_size": 27.5}}}, {"quantity": "the adsorption energy, in eV", "methods_and_checks": ["Plane-wave PAW DFT on slabs in the DFT code, with no zero-point terms. A learned potential proposed the structures, r²SCAN+rVV10 converged them, and any other method is a single point on those. This sort of step missed our check against measurements. Against 3 measured activation energies of hydrides' and HCl's sticking on Si(001) and Ge(001), with zero-point terms added and the lowest of our mechanisms for each, r²SCAN+rVV10 was off by 0.33 eV on average (98% of their mean size), and too low in each. On the same structures the error was 0.26 eV (77%) in HSE06-D3(BJ), 0.21 eV (62%) in rev-vdW-DF2, 0.19 eV (57%) in RPBE. An apparent activation energy of sticking is only a rough measure of the saddle's energy from the gas. RPBE has no dispersion term, so can put a state that dispersion binds, as it does a large adsorbed molecule, far too high. The methods' agreement is therefore also counted without it."], "members": [{"member": "(0001)-2×2 with metal adatoms, at an adatom and the nearest rest atom (bare Al and bare Al)", "note": "Its own record lists a doubt.", "r²SCAN+rVV10": -3.25, "HSE06-D3(BJ)": -3.7, "rev-vdW-DF2": -3.09, "RPBE": -2.23}, {"member": "(10-10), at two bonded surface atoms (bare Al and bare N)", "r²SCAN+rVV10": -4.28, "HSE06-D3(BJ)": -4.66, "rev-vdW-DF2": -3.97, "RPBE": -2.86, "ωB97M-V": -4.4}], "agreement": {"margin": 0.03, "all methods but RPBE": {"on_each_member's_sign": {"agree": 2, "disagree": 0}, "on_each_pair's_order": {"agree": 1, "disagree": 0}}, "all methods": {"on_each_member's_sign": {"agree": 2, "disagree": 0}, "on_each_pair's_order": {"agree": 1, "disagree": 0}}, "HSE06-D3(BJ) against r²SCAN+rVV10": {"on_each_member's_sign": {"agree": 2, "disagree": 0}, "on_each_pair's_order": {"agree": 1, "disagree": 0}, "mean_difference": -0.415, "mean_absolute_difference_as_percent_of_the_mean_size": 11.0, "mean_absolute_difference_in_changes_between_members_as_percent_of_their_mean_size": 6.8}, "rev-vdW-DF2 against r²SCAN+rVV10": {"on_each_member's_sign": {"agree": 2, "disagree": 0}, "on_each_pair's_order": {"agree": 1, "disagree": 0}, "mean_difference": 0.235, "mean_absolute_difference_as_percent_of_the_mean_size": 6.2, "mean_absolute_difference_in_changes_between_members_as_percent_of_their_mean_size": 14.6}, "RPBE against r²SCAN+rVV10": {"on_each_member's_sign": {"agree": 2, "disagree": 0}, "on_each_pair's_order": {"agree": 1, "disagree": 0}, "mean_difference": 1.22, "mean_absolute_difference_as_percent_of_the_mean_size": 32.4, "mean_absolute_difference_in_changes_between_members_as_percent_of_their_mean_size": 38.8}}}]}